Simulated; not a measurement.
{"formula": "SmSF", "space_group": "P4/nmm", "property": "lattice thermal conductivity", "of": {"temperature_K": 300}, "method": {"name": "the phonons' Boltzmann equation with three-phonon, four-phonon and isotope scattering, and wave-like tunnelling between branches, on forces from r²SCAN", "program": "Our DFT code, phono3py 4.13 and FourPhonon 1.3, with our own scripts for the force constants", "known_error": "In our test of r²SCAN near 300 K on 44 crystals that are bonded in three dimensions, it lay typically 13% above single crystals' measured values and 50% above polycrystals', and one in ten was off by a factor of 2."}, "notes": ["The conductivity is a mean over directions, for the perfect lattice as it is at 0 K, whether or not that survives to this temperature.", "The force constants were fitted to the forces in 108 randomly displaced supercells, with Born charges found by perturbation theory in our DFT code with r²SCAN.", "The strongest bonds set the cubic forces' share, which says little of a loosely held atom.", "The carriers' medians are weighted by the heat that each mode carries, and that of the free path needn't be the product of the other two. These medians follow whichever modes still carry the heat, so more scattering can raise them.", "Branches are counted from the lowest at each wavevector.", "The phonons' mesh has 2,025 wavevectors, and a listed mode's share of the heat is that of all its equivalent wavevectors together. The modes nearest Γ also stand for the longer waves that the mesh misses, so their shares, and those of the lowest frequencies, depend on the mesh.", "Tunnelling between branches is in the conductivity, and is left out of the shares of the heat and of the medians.", "The 4f levels of Sm, which scatter phonons and hold heat in a real crystal, are left out.", "Wavevectors q are in the reciprocal axes of the conventional cell.", "Our tests of these vibrations against measurement had no crystal with a partly filled 4f shell in the core.", "The remaining notes are on the crystal's structure and ground state.", "Sm is calculated as trivalent, with its 4f electrons held in the core, so their moment and levels are left out. Its PAW file is pslibrary's, regenerated with an added f projector that was set by agreement with VASP.", "Sm's empty 4f level may really lie below the conduction band, and narrow the gap.", "The gap in r²SCAN is typically 20 to 30% too narrow, by our tests."], "values": {"conductivity_W_per_m_K": 5.5, "conductivity_by_axis_W_per_m_K": {"a": 5.8, "b": 5.8, "c": 4.8}, "isotopically_pure_conductivity_W_per_m_K": 5.6, "conductivity_in_100_nm_grains_W_per_m_K": 3.8, "conductivity_by_axis_within_one_100_nm_grain_W_per_m_K": {"a": 4.1, "b": 4.1, "c": 3.3}, "frequency_below_which_heat_is_carried_in_100_nm_grains_cm-1": {"50%": 82, "90%": 233}, "percent_of_heat_by_the_lowest_three_branches_in_100_nm_grains": 65, "lattice_thermal_diffusivity_mm2_per_s": 2.5, "isochoric_heat_capacity_MJ_per_m3_K": 2.18, "heat_carriers": {"median_free_path_nm": 26, "median_speed_km_per_s": 2.8, "median_lifetime_ps": 8.8, "percent_of_heat_capacity_that_carries_half_the_heat": 1.2}, "frequency_below_which_heat_is_carried_cm-1": {"50%": 67, "90%": 196}, "percent_of_heat_by_frequency_cm-1": {"0 to 50": 37, "50 to 100": 38, "100 to 150": 13, "150 to 200": 3, "200 to 250": 4, "250 to 300": 4, "over 300": 2}, "percent_of_heat_by_branch": {"1": 23, "2": 22, "3": 30, "4": 6, "5": 6, "6": 2, "7 to 18": 10}, "modes_that_carry_the_most_heat": [{"branch": 3, "at": "q = (1/15, 0, 0)", "equivalent_wavevectors": 4, "frequency_cm-1": 31, "speed_km_per_s": 5.3, "lifetime_ps": 69, "percent_of_heat": 5.5}, {"branch": 3, "at": "q = (0, 0, 1/9)", "equivalent_wavevectors": 2, "frequency_cm-1": 27, "speed_km_per_s": 5.0, "lifetime_ps": 91, "percent_of_heat": 3.0}, {"branch": 3, "at": "q = (1/15, 0, 1/9)", "equivalent_wavevectors": 8, "frequency_cm-1": 42, "speed_km_per_s": 5.2, "lifetime_ps": 23, "percent_of_heat": 3.0}, {"branch": 1, "at": "q = (1/15, 0, 1/9)", "equivalent_wavevectors": 8, "frequency_cm-1": 22, "speed_km_per_s": 2.7, "lifetime_ps": 79, "percent_of_heat": 2.8}, {"branch": 3, "at": "q = (1/15, 1/15, 0)", "equivalent_wavevectors": 4, "frequency_cm-1": 45, "speed_km_per_s": 5.4, "lifetime_ps": 30, "percent_of_heat": 2.0}, {"branch": 3, "at": "q = (1/15, 1/15, 1/9)", "equivalent_wavevectors": 8, "frequency_cm-1": 53, "speed_km_per_s": 5.2, "lifetime_ps": 16, "percent_of_heat": 1.8}, {"branch": 3, "at": "q = (2/15, 1/15, 1/9)", "equivalent_wavevectors": 16, "frequency_cm-1": 74, "speed_km_per_s": 4.9, "lifetime_ps": 9.8, "percent_of_heat": 1.7}, {"branch": 1, "at": "q = (1/15, 0, 0)", "equivalent_wavevectors": 4, "frequency_cm-1": 17, "speed_km_per_s": 3.0, "lifetime_ps": 62, "percent_of_heat": 1.6}], "heat_capacity_weighted_anharmonic_linewidth_percent_of_frequency": 2.2, "cubic_forces_at_classical_thermal_displacements_percent_of_harmonic": 14, "four_phonon_percent_of_heat_carrying_phonons_scattering": 5, "tunnelling_percent_of_conductivity": 3}, "structure": {"origin_choice": 2, "cell": {"a": 3.875, "c": 6.878}, "sites": [["Sm", "2c", 0.25, 0.25, 0.2274], ["S", "2c", 0.25, 0.25, 0.6473], ["F", "2a", 0.75, 0.25, 0]], "relaxed_in": "r²SCAN", "starting_structure": "a measured one from the Crystallography Open Database"}, "ground_state": {"method": "r²SCAN", "program": "our DFT code", "energy_above_hull_meV_per_atom": 0, "magnetic_order_without_4f_moments": "none"}, "notes_on_the_results": {"notes": ["The conductivity would be 5% higher without four-phonon scattering, and 1% lower in the relaxation-time approximation.", "Our own correction for the longest sound waves, which phono3py's mesh samples poorly, gives 10% of the conductivity.", "The grains' walls are taken to scatter every phonon. The conductivity in grains includes 0.18 W/(m K) of tunnelling, which was calculated again with the walls' scattering added to the modes' widths. The values by axis within one grain include tunnelling.", "Tunnelling isn't calculated again for the mean values without four-phonon scattering and with one isotope of each element, but is held at 0.18 W/(m K).", "By the fitted force constants, the lowest optical mode at Γ is 92 cm⁻¹, moving the atoms mostly perpendicular to c, with 95% of its kinetic energy on Sm; and the lowest mode of the waves that double the cell, at Z, is 61 cm⁻¹, moving the atoms mostly perpendicular to c, with 86% of its kinetic energy on Sm. A mode can be low because its atoms are heavy, so these shares needn't show which atom is held most loosely.", "A separate calculation of its harmonic spectrum, by frozen waves, found no imaginary mode at its own wavevectors."]}, "run_times": {"this_property": ["Drawing of randomly displaced supercells: 1 s on 4 vCPUs (Intel Xeon).", "Our DFT code, r²SCAN single point, 104 runs: from 8 s (18 atoms, 12 k-points) to 26 s (30 atoms, 15 k-points) on 4 vCPUs (AMD EPYC), summing to 24 min.", "Our DFT code, r²SCAN single point, 8 runs: from 8 s (18 atoms, 60 k-points) to 11 s (30 atoms, 3×3×3 k-mesh) on 16 vCPUs (AMD EPYC), summing to 74 s.", "Our DFT code, r²SCAN DFPT permittivity and Born charges with their ground state (6 atoms, 150 k-points, 600-point k-mesh for the field's response in a reduced basis, 1,152-point k-mesh for the sum of the electric susceptibility): 82 s on 4 vCPUs (AMD EPYC).", "phono3py and FourPhonon, phonon Boltzmann transport with three-phonon scattering and randomly sampled four-phonon processes, after a fit of force constants to given forces (6 atoms, 2,025 three-phonon q-points): 3.3 min on 16 vCPUs (AMD EPYC).", "Together these used 2.9 vCPU-hours."]}}